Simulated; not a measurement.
{"formula": "PbPdUO6", "space_group": "P-31c", "property": "relaxed structure and formation energy", "method": {"name": "r²SCAN", "program": "dft", "known_error": "On compounds of Pa to Cm in our tests, with or without rVV10, it missed over 50 measured formation enthalpies by 0.07 to 0.08 eV per atom and 147 volumes by 2.2% on average. Its competing phases and elements may have used any of our builds. Put on one zero, their energies agreed within 0.13 meV per atom in nine of ten, but about one magnetic run in fifty ended in another state."}, "notes": ["A learned potential took the relaxation's first steps, and DFT finished it. No distortion of lower symmetry was looked for, except any that an order of spins or orbitals brings, so the crystal may be unstable against one.", "The values with spin–orbit coupling rest on a further run, with no atom moved. All the others leave it out. With Pa to Cm we haven't tested the coupling's effect on the formation energy against measurement, and it can differ much between functionals and between programs.", "The hull is built from a list of measured and predicted phases of these elements, in the same method. Most of those were relaxed by a learned potential and then loosely by DFT, which in a few left the potential's cell as it was.", "In our tests the cohesive energies of 22 transition metals missed by 0.4 eV per atom on average, and a compound carries its elements' errors in proportion.", "In our tests the cohesive energies of Th to Cm missed by up to 1 eV per atom.", "Without spin–orbit coupling, which lowers free atoms of Tl, Pb, Bi and Po, the cohesive energy is too high.", "Our list of phases has no other structure of this formula, so none was compared.", "Uranium has no stable isotope, so this crystal is radioactive.", "Where empty 5f levels set the gap, that in r²SCAN can be far narrower than a hybrid functional's, and we haven't tested it against measurement.", "With spin–orbit coupling a gap in r²SCAN is usually too narrow, so it needn't be nearer the real one than the gap without."], "structure": {"cell": {"a": 5.39, "c": 10.817}, "sites": [["Pb", "2b", 0, 0, 0], ["Pd", "2c", "1/3", "2/3", 0.25], ["U", "2d", "2/3", "1/3", 0.25], ["O", "12i", 0.0104, 0.369, 0.1468]], "relaxed_in": "r²SCAN", "before_relaxation": {"source": "a calculated one from the Alexandria database", "space_group": "P-31c", "cell": {"a": 5.435, "c": 10.966}, "sites": [["Pb", "2b", 0, 0, 0], ["Pd", "2c", "1/3", "2/3", 0.25], ["U", "2d", "2/3", "1/3", 0.25], ["O", "12i", 0.0069, 0.3669, 0.1465]]}}, "values": {"formation_energy_eV_per_atom": -1.881, "energy_above_hull_meV_per_atom": 50, "cohesive_energy_eV_per_atom": 5.15, "band_gap_eV": 1.37, "gap_is_direct": false, "least_direct_gap_eV": 1.55, "density_g_per_cm3": 7.9, "volume_Å3_per_atom": 15.12, "magnetic_order": "none", "formation_energy_with_spin_orbit_eV_per_atom": -1.874, "band_gap_with_spin_orbit_eV": 1.26, "least_direct_gap_with_spin_orbit_eV": 1.41, "dimensions_of_bonding": 3, "is_polar": false, "nearest_neighbours_Å": {"Pd–O": 2.01, "U–O": 2.09, "Pb–O": 2.52}, "neighbours": {"Pb": "6 O at 2.52 Å [PbO₆ octahedron, angles 85 to 95°]", "Pd": "6 O at 2.01 Å [PdO₆ octahedron, angles 83 to 93°]", "U": "6 O at 2.09 Å [UO₆ octahedron, angles 80 to 94°]", "O": "1 Pd at 2.01 Å, 1 U at 2.09 Å and 1 Pb at 2.52 Å"}, "shortest_distances_of_other_pairs_Å": {"Pd–U": 3.11}, "lowest_mixture_of_other_formulas": [{"formula": "PbUO4", "space_group": "Pbcm", "share_of_atoms": 0.556, "formation_energy_eV_per_atom": -2.671, "structure_is_from": "the Materials Project"}, {"formula": "PbPd6O8", "space_group": "Fm-3m", "share_of_atoms": 0.278, "formation_energy_eV_per_atom": -0.736, "structure_is_by_analogy": true}, {"formula": "O2", "space_group": "C2/m", "share_of_atoms": 0.093, "formation_energy_eV_per_atom": -0.028, "structure_is_from": "the Materials Project"}, {"formula": "UO3", "space_group": "I4/mmm", "share_of_atoms": 0.074, "formation_energy_eV_per_atom": -3.24, "structure_is_from": "our own calculations"}], "energy_above_that_mixture_meV_per_atom": 50}, "notes_on_the_results": {"notes": ["Through its 6 O, Pb shares corners with 6 Pd and 6 U. Through its 6 O, Pd shares edges with 3 U, and corners with 6 Pb. Through its 6 O, U shares edges with 3 Pd, and corners with 6 Pb.", "The formation energy is relative to fcc Pb, fcc Pd (ferromagnetic in r²SCAN, unlike the real metal; the moments lower that metal by about 10 meV per Pd atom), α-U and O₂ molecules.", "No moments survive from a start with parallel spins.", "The band gap is indirect, from a point near k = (0.66, −0.31, 0.46) to Γ. The least direct gap lies at Γ. Here k is in the reciprocal axes of the conventional cell."]}, "run_times": {"relaxation_and_ground_state": ["The learned potential PET-OMat, first guess at the structure, which DFT may not use (18 atoms): 11 s on 4 vCPUs (AMD EPYC).", "r²SCAN single point, 3 runs (18 atoms): from 14 s (32 k-points) to 31 s (196 k-points) on 4 vCPUs (Intel Xeon), summing to 65 s.", "r²SCAN relaxation (18 atoms, 48 k-points, 5 steps): 69 s on 4 vCPUs (Intel Xeon).", "r²SCAN single point with band energies, 3 runs (18 atoms, 48 k-points): from 20 s (bands at 15 k-points) to 30 s (bands at 36 k-points) on 4 vCPUs (Intel Xeon), summing to 76 s.", "r²SCAN+SOC single point with band energies, 2 runs (18 atoms, 32 k-points): 11 s (bands at 9 k-points) and 21 s (with a search for the band edges over many further k-points) on 16 vCPUs (Intel Xeon).", "Together these used 23 vCPU-minutes."]}}